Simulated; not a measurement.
{"formula": "C10H10S8", "space_group": "P-1", "property": "relaxed structure and formation energy", "method": {"name": "r²SCAN+rVV10", "program": "dft", "known_error": "On molecular and organic crystals with hydrogen in our tests, none with a Hubbard U, it put 14 formation energies 0.1 eV per atom below their measured enthalpies, and made volumes 5% too small, on average. Its competing phases and elements may have used any of our builds. Put on one zero, their energies agreed within 0.13 meV per atom in nine of ten, but about one magnetic run in fifty ended in another state."}, "notes": ["The hull is built from a list of measured and predicted phases of these elements, in the same method. Most of those were relaxed by a learned potential and then loosely by DFT, which in a few left the potential's cell as it was.", "The formation energy leaves out zero-point energy, which matters with so much hydrogen.", "The cohesive energy is relative to free atoms, and not to free molecules.", "An organic compound can lie far above the hull and still keep, since its bonds change only over high barriers.", "The groups are judged by their atoms' distances, and leave out bonds to metals.", "A label such as C1 counts that element's sites, in the structure's order.", "The formation energy is relative to graphite, H₂ molecules and orthorhombic S₈.", "Our list of phases has no other structure of this formula, so none was compared."], "caution": "Some of these results are doubtful; see the notes after them.", "values": {"formation_energy_eV_per_atom": 0.092, "energy_above_hull_meV_per_atom": 207, "cohesive_energy_eV_per_atom": 4.37, "band_gap_eV": 1.84, "gap_is_direct": false, "least_direct_gap_eV": 1.87, "density_g_per_cm3": 1.73, "volume_Å3_per_atom": 13.28, "magnetic_order": "none", "covalent_groups_of_non_metals_per_formula_unit": {"C10H10S8": 1}, "dimensions_of_bonding": 0, "is_polar": false, "nearest_neighbours_Å": {"C–H": 1.09, "C–C": 1.35, "C–S": 1.74}, "neighbours": {"C1, C3, C5, C7, C9 and C10": "1 C at 1.35 to 1.36 Å and 2 S at 1.74 to 1.77 Å", "C2 and C8": "3 H at 1.09 Å and 1 S at 1.80 to 1.82 Å", "C4 and C6": "2 H at 1.09 Å (109° apart), 1 C at 1.51 Å and 1 S at 1.82 to 1.83 Å (C–C–S 112 to 115°)", "H1, H2, H3, H4, H5, H6, H7, H8, H9 and H10": "1 C at 1.09 Å", "S1, S2, S3, S4, S5, S6, S7 and S8": "2 C at 1.74 to 1.83 Å (93 to 104° apart)"}, "lowest_mixture_of_other_formulas": [{"formula": "CH4", "space_group": "I-43m", "share_of_atoms": 0.446, "formation_energy_eV_per_atom": -0.258, "structure_is_from": "the Materials Project"}, {"formula": "S", "share_of_atoms": 0.286}, {"formula": "C", "share_of_atoms": 0.268}], "energy_above_that_mixture_meV_per_atom": 207}, "structure": {"cell": {"a": 7.623, "b": 8.104, "c": 12.983, "alpha": 106.35, "beta": 98.98, "gamma": 98.73}, "sites": [["C", "2i", 0.0489, 0.3157, 0.3114], ["C", "2i", 0.0582, 0.0687, 0.9016], ["C", "2i", 0.0971, 0.7609, 0.6592], ["C", "2i", 0.1124, 0.296, 0.5381], ["C", "2i", 0.2285, 0.6696, 0.8233], ["C", "2i", 0.2816, 0.2811, 0.4923], ["C", "2i", 0.3319, 0.6843, 0.9216], ["C", "2i", 0.3438, 0.8366, 0.3177], ["C", "2i", 0.4026, 0.2386, 0.9104], ["C", "2i", 0.448, 0.6991, 0.1227], ["H", "2i", 0.0782, 0.9814, 0.1495], ["H", "2i", 0.0503, 0.1601, 0.9796], ["H", "2i", 0.0861, 0.4285, 0.5561], ["H", "2i", 0.1167, 0.9589, 0.913], ["H", "2i", 0.1277, 0.2601, 0.6135], ["H", "2i", 0.2026, 0.8118, 0.2751], ["H", "2i", 0.3088, 0.1494, 0.4801], ["H", "2i", 0.3461, 0.8269, 0.4], ["H", "2i", 0.3973, 0.377, 0.5495], ["H", "2i", 0.4161, 0.9657, 0.3215], ["S", "2i", 0.0046, 0.425, 0.2132], ["S", "2i", 0.0875, 0.856, 0.5545], ["S", "2i", 0.1868, 0.1811, 0.8271], ["S", "2i", 0.2445, 0.6174, 0.0234], ["S", "2i", 0.2774, 0.3304, 0.3625], ["S", "2i", 0.3114, 0.7385, 0.7203], ["S", "2i", 0.4321, 0.2378, 0.0467], ["S", "2i", 0.4559, 0.6673, 0.25]], "relaxed_in": "r²SCAN+rVV10", "before_relaxation": {"source": "a measured one from the Crystallography Open Database", "space_group": "P-1", "cell": {"a": 7.743, "b": 8.433, "c": 12.987, "alpha": 105.53, "beta": 98.92, "gamma": 98.9}, "sites": [["C", "2i", 0.044, 0.319, 0.3115], ["C", "2i", 0.066, 0.074, 0.9033], ["C", "2i", 0.098, 0.754, 0.6578], ["C", "2i", 0.112, 0.294, 0.5394], ["C", "2i", 0.231, 0.671, 0.8247], ["C", "2i", 0.273, 0.271, 0.4861], ["C", "2i", 0.331, 0.682, 0.9205], ["C", "2i", 0.352, 0.839, 0.3137], ["C", "2i", 0.408, 0.244, 0.9125], ["C", "2i", 0.446, 0.693, 0.1208], ["H", "2i", 0.0546, 0.9659, 0.1358], ["H", "2i", 0.0687, 0.1491, 0.9729], ["H", "2i", 0.0989, 0.4072, 0.5539], ["H", "2i", 0.1155, 0.981, 0.9126], ["H", "2i", 0.1301, 0.2659, 0.606], ["H", "2i", 0.2346, 0.8257, 0.2734], ["H", "2i", 0.2802, 0.1562, 0.4693], ["H", "2i", 0.3471, 0.8384, 0.3862], ["H", "2i", 0.3771, 0.3378, 0.5376], ["H", "2i", 0.4224, 0.9428, 0.3152], ["S", "2i", 0.0003, 0.416, 0.2092], ["S", "2i", 0.091, 0.8444, 0.5517], ["S", "2i", 0.1943, 0.1818, 0.8274], ["S", "2i", 0.2466, 0.6169, 0.023], ["S", "2i", 0.2686, 0.3312, 0.3622], ["S", "2i", 0.3109, 0.7365, 0.7202], ["S", "2i", 0.4354, 0.2415, 0.0483], ["S", "2i", 0.4519, 0.6669, 0.2489]]}}, "measured": ["Measured at 296 K: a = 7.743 Å, b = 8.433 Å, c = 12.987 Å, α = 105.53°, β = 98.92° and γ = 98.90° (Zhang et al., Acta Crystallographica C, 1996; COD 2004477). The relaxed volume is 5.8% smaller. In the measured cell, the relaxed fractional coordinates put every atom but H within 0.11 Å of its measured place, and every H within 0.33 Å. A measured place of H is often rough, above all where it was found with X-rays, which hardly see H and put it too near the atom that it is bonded to."], "notes_on_the_results": {"notes": ["DFT reaches this structure both by itself and after a learned potential has taken the relaxation's first steps. No distortion of lower symmetry was looked for, except any that an order of spins or orbitals brings, so the crystal may be unstable against one.", "Its volume ends 6% smaller than in the measured structure from which it began. The calculation leaves out thermal and zero-point expansion.", "The strongest bonds, judged by their lengths, form separate C₁₀H₁₀S₈ groups, and the shortest contact between those is H–H at 2.33 Å. Between atoms other than H it is C–C at 3.25 Å.", "No moments survive from a start with parallel spins.", "The band gap is indirect, from a point near k = (−0.24, 0.24, 0.43) to the zone-boundary point k = (0, 0, 0.5). At their nearest, the two edges' k-points lie 0.25 Å⁻¹ apart. The least direct gap lies at a point near k = (−0.19, 0.19, 0.42). Here k is in the reciprocal axes of the conventional cell.", "In our tests on crystals of molecules, so narrow a gap in r²SCAN+rVV10 was typically 25 to 40% narrower than HSE06's, which may itself be too narrow."]}, "run_times": {"relaxation_and_ground_state": ["The learned potential PET-MAD, first guess at the structure, which DFT may not use (56 atoms): 25 s on 4 vCPUs (Intel Xeon).", "r²SCAN+rVV10 single point, 2 runs (56 atoms, 18 k-points, spin-polarised): 17 to 18 s each on 16 vCPUs.", "r²SCAN+rVV10 relaxation, 3 runs (56 atoms): from 20 s (12 k-points, 12 steps) to 36 s (18 k-points, 13 steps) on 16 vCPUs (AMD EPYC), summing to 79 s.", "r²SCAN+rVV10 single point with band energies, 2 runs (56 atoms, 18 k-points): 29 s (bands at 89 k-points) and 32 s (bands at 93 k-points) on 16 vCPUs (AMD EPYC).", "Together these used 48 vCPU-minutes."]}}